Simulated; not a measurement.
{"material": "amorphous SiO₂/largely crystalline HfO₂ with an oxide layer of 50% Pa and 50% Ta, at 3.6×10¹⁴ cations/cm²", "family": "thinner and thicker dipole layers between amorphous silica and largely crystalline hafnia", "design": {"dopant": "Ta", "codopant": "Pa", "share": 50, "cations": 4}, "added_cations_1e14_per_cm2": {"Pa": 1.81, "Ta": 1.81}, "method": "Learned potentials made this structure. NEP89 quenched the two films, and PET-MAD relaxed them, and then, with every mass set to 25 u, melted the middle of the stack at 5000 K, held it at 3200 K for 4.5 ps, cooled it to 1400 K in 9 ps and then to 100 K, and relaxed it. r²SCAN at 500 eV (PAW, Γ point, dipole correction) then relaxed it for up to 12 steps, towards 0.12 eV/Å. Atoms tagged 0 stayed where the potentials put them, and those tagged 2 moved as one body. The undoped stacks' and crystalline oxides' values were calculated beforehand in the DFT code, with the same PAW files. A threshold shift is the vacuum step of a blank, which is the same stack with a layer of HfO₂, less this stack's. The blank's layer has as many cations as this one. What HSE06 adds to the blank is taken from a blank with eight. No cell was tested for whether bonds still join the silica to the hafnia.", "check_against_measurements": "At this dose the method failed its check. With La, Al and Y, mean shifts from the blank were 0.165 V off, where predicting no shift gives 0.166, though the three came out in the measured order. From the stack with no layer, which wasn't the check's zero, they were 0.05 V off. The measured values were interpolated or scaled from other doses, and the other elements and quantities are unchecked at this one. No measured shift was compared for Pa. Measured with Ta alone, in other stacks: about +0.1 V from a cap of unknown dose (Sato et al., VLSI Symposium 2008).", "limits": "There is no silicon channel, gate metal or fixed charge, and the layer was put at the interface by hand. The potentials have no explicit long-range electrostatics. PET-MAD's energies favour large dipoles more than r²SCAN's do, so it probably exaggerates differences between layers. The slab's free faces can set its gap. The melt's height is fixed by an assumed volume for each oxide, which the added thickness mostly repeats.", "note": "This is one small glass. Its step scatters from glass to glass by 0.6 to 1.2 V, depending on the layer, so only the mean of many is a prediction. A state's shares are as the DFT code divides it among the atoms, and another division would give other shares.", "zero_of_the_shifts": "The blank only adds HfO₂ to HfO₂, which should shift nothing, yet its vacuum step lies 0.21 ± 0.05 V from that of the stack with no layer, for an unknown cause. So the zero of these shifts is unsure by about that much, and those from the blank were mostly more negative than the measured ones.", "threshold_shift_of_all_cells_V": {"mean": -0.216, "standard_error": 0.064, "cells": 125, "mean_from_the_stack_with_no_layer": -0.003}, "r2SCAN": {"vacuum_step_hafnia_less_silica_eV": -1.151, "slab_gap_eV": 3.192, "highest_filled_state_shares": {"O": 0.95, "Si": 0.0, "Hf": 0.03, "Ta": 0.01, "Pa": 0.01}, "lowest_empty_state_shares": {"O": 0.14, "Si": 0.0, "Hf": 0.03, "Ta": 0.0, "Pa": 0.83}, "threshold_shift_V": 0.86, "largest_force_left_eV_per_angstrom": 0.139, "dopants": {"Pa": {"effective_coordination_number": 4.8, "oxygen_bond_angstrom": 2.136, "share_of_its_oxygens_on_Si": 0.0, "share_of_its_oxygens_on_Hf": 1.0}, "Ta": {"effective_coordination_number": 4.74, "oxygen_bond_angstrom": 1.92, "share_of_its_oxygens_on_Si": 0.1, "share_of_its_oxygens_on_Hf": 0.9}}, "Si_O_Si_bridges": 45, "oxygens_on_one_Si": 6, "O_O_bonds": 0}, "structure_from_the_learned_potentials": {"cell_angstrom": [10.5, 10.5, 28.0], "elements": "O O O O Si O O Si O Si O Si O O O O O Si Si O O Si Si Si O Si O O O Si O O O Si Si O O O Si O Si O O Si O Si O O Si O O O O O Si O O O O O O Si O Si Si O O O Si O O Si O O Hf O O O O O Hf O Hf Hf O O O Hf Hf O Hf Hf O O Hf Hf O O O O O O O O O Hf O O Hf Hf O O O O O O O Hf O O O Hf Hf Hf O Hf Hf O O O Hf O O O Hf O O O Hf O Hf O Hf O O Ta Pa O O O Pa O O Ta O O O O", "tags": "11101010110011101010101001111111010100000111000000000001100111001111000111221212221211212222211111112212122121221211212111211122221221122111212211111111111111", "positions_angstrom": [[2.42, 5.784, 11.291], [8.19, 8.075, 9.918], [9.875, 7.122, 14.745], [5.884, 2.443, 5.484], [0.812, 3.069, 13.026], [0.564, 1.267, 5.399], [6.987, 2.058, 11.928], [8.22, 1.629, 8.284], [8.856, 5.798, 8.86], [3.73, 5.373, 10.441], [4.979, 0.571, 7.249], [3.121, 4.092, 7.666], [6.156, 10.069, 12.14], [0.263, 8.635, 9.928], [8.416, 3.781, 14.315], [8.508, 2.124, 5.244], [9.563, 8.579, 12.377], [9.2, 8.319, 5.861], [1.354, 7.893, 8.952], [8.0, 7.351, 5.255], [5.72, 0.928, 9.832], [5.835, 0.018, 8.502], [9.574, 7.992, 10.858], [1.862, 1.843, 8.761], [3.276, 1.653, 5.615], [4.31, 7.794, 9.061], [8.605, 2.077, 9.792], [3.25, 4.96, 8.982], [10.446, 4.039, 9.97], [1.971, 5.86, 12.845], [10.091, 2.556, 12.049], [0.942, 6.313, 8.98], [7.012, 6.582, 7.532], [10.195, 5.585, 9.715], [3.934, 6.487, 6.154], [2.83, 8.274, 9.541], [9.583, 1.3, 7.481], [5.411, 6.386, 5.459], [4.66, 1.943, 6.434], [0.157, 7.94, 5.212], [6.974, 6.236, 5.931], [0.691, 9.437, 14.356], [3.101, 2.03, 9.798], [10.023, 2.548, 10.425], [1.915, 0.639, 7.669], [9.534, 1.0, 5.877], [1.792, 3.168, 7.798], [2.84, 7.321, 5.294], [8.152, 7.243, 8.492], [7.395, 0.229, 8.096], [2.162, 9.77, 5.408], [4.149, 7.168, 7.595], [7.429, 4.682, 5.612], [3.195, 5.057, 6.379], [1.643, 8.293, 5.791], [4.453, 1.541, 12.006], [4.738, 6.643, 10.171], [9.048, 9.944, 5.61], [7.467, 2.858, 7.526], [9.904, 6.407, 11.098], [4.291, 4.011, 11.134], [5.883, 0.976, 11.435], [4.41, 3.12, 7.523], [1.981, 0.748, 6.024], [3.478, 2.589, 11.281], [0.627, 1.581, 9.763], [5.393, 9.004, 8.913], [2.184, 2.721, 12.229], [7.337, 3.072, 5.918], [9.196, 7.953, 7.464], [1.437, 8.235, 7.388], [0.062, 8.145, 13.63], [0.856, 4.707, 13.224], [5.505, 7.549, 13.397], [2.185, 0.611, 22.36], [0.432, 7.009, 22.785], [7.328, 9.011, 15.073], [2.188, 9.858, 20.776], [6.292, 0.373, 16.981], [5.686, 9.865, 20.773], [9.184, 0.612, 22.358], [5.685, 7.338, 20.973], [5.789, 9.462, 13.988], [5.685, 0.615, 22.357], [4.504, 6.238, 16.06], [7.392, 8.733, 18.942], [5.685, 2.088, 20.967], [2.25, 10.217, 15.336], [7.436, 8.452, 21.256], [7.436, 4.569, 22.73], [5.685, 5.864, 22.361], [0.437, 3.197, 21.258], [3.936, 4.568, 22.733], [10.09, 4.48, 16.516], [6.839, 2.803, 13.708], [8.838, 5.447, 15.254], [0.505, 0.737, 19.296], [5.551, 8.372, 17.228], [0.69, 8.662, 19.076], [9.366, 2.294, 17.555], [0.435, 4.567, 22.73], [9.186, 7.333, 20.964], [7.016, 6.26, 15.345], [7.438, 7.012, 22.783], [8.626, 6.326, 17.3], [7.436, 3.201, 21.256], [2.185, 7.33, 20.97], [5.924, 1.302, 14.656], [3.934, 8.45, 21.26], [9.328, 4.371, 18.503], [7.436, 9.819, 22.731], [0.434, 9.817, 22.727], [3.958, 0.647, 17.981], [2.185, 2.08, 20.969], [4.13, 5.867, 18.696], [3.856, 8.789, 19.13], [3.933, 7.01, 22.788], [3.782, 7.44, 17.471], [9.186, 2.083, 20.969], [0.516, 3.46, 19.148], [3.865, 3.355, 19.194], [2.145, 4.732, 18.637], [3.935, 3.201, 21.258], [2.142, 10.238, 18.638], [5.42, 3.251, 16.885], [0.653, 2.587, 16.459], [2.185, 5.861, 22.362], [5.685, 4.616, 20.775], [3.935, 1.76, 22.784], [3.937, 9.818, 22.733], [5.438, 4.324, 18.62], [7.434, 1.762, 22.782], [9.183, 9.861, 20.773], [3.987, 9.444, 14.814], [5.719, 9.927, 18.667], [9.186, 4.61, 20.772], [0.435, 1.758, 22.788], [0.236, 5.903, 18.877], [7.46, 8.013, 16.741], [2.302, 8.89, 16.948], [9.185, 5.863, 22.356], [7.41, 3.875, 19.025], [0.436, 8.446, 21.256], [2.188, 4.609, 20.777], [2.034, 6.327, 17.237], [4.904, 1.526, 16.386], [0.216, 7.447, 17.417], [1.207, 0.649, 16.89], [3.315, 5.726, 13.712], [3.288, 1.458, 15.406], [9.091, 0.417, 18.691], [5.675, 4.332, 13.717], [1.315, 7.31, 13.041], [5.116, 6.018, 14.345], [0.68, 2.373, 14.471], [9.274, 9.004, 17.106], [2.194, 3.564, 17.071], [7.255, 0.879, 19.238]]}, "structure_after_r2SCAN": {"cell_angstrom": [10.5, 10.5, 28.0], "elements": "O O O O Si O O Si O Si O Si O O O O O Si Si O O Si Si Si O Si O O O Si O O O Si Si O O O Si O Si O O Si O Si O O Si O O O O O Si O O O O O O Si O Si Si O O O Si O O Si O O Hf O O O O O Hf O Hf Hf O O O Hf Hf O Hf Hf O O Hf Hf O O O O O O O O O Hf O O Hf Hf O O O O O O O Hf O O O Hf Hf Hf O Hf Hf O O O Hf O O O Hf O O O Hf O Hf O Hf O O Ta Pa O O O Pa O O Ta O O O O", "tags": "11101010110011101010101001111111010100000111000000000001100111001111000111221212221211212222211111112212122121221211212111211122221221122111212211111111111111", "positions_angstrom": [[2.595, 5.863, 11.422], [8.17, 8.114, 9.887], [9.896, 7.521, 14.648], [5.884, 2.443, 5.484], [0.777, 3.226, 12.986], [0.564, 1.267, 5.399], [6.821, 2.39, 11.741], [8.22, 1.629, 8.284], [8.868, 5.816, 8.869], [3.78, 5.37, 10.447], [4.979, 0.571, 7.249], [3.121, 4.092, 7.666], [6.29, 10.308, 12.219], [0.269, 8.693, 9.86], [8.36, 4.24, 14.016], [8.508, 2.124, 5.244], [9.575, 8.777, 12.255], [9.2, 8.319, 5.861], [1.383, 7.916, 8.952], [8.0, 7.351, 5.255], [5.695, 0.931, 9.82], [5.835, 0.018, 8.502], [9.57, 8.082, 10.793], [1.862, 1.843, 8.761], [3.276, 1.653, 5.615], [4.335, 7.788, 9.057], [8.611, 2.096, 9.783], [3.224, 4.95, 9.008], [10.466, 4.086, 9.96], [2.0, 6.036, 12.917], [10.058, 2.672, 12.028], [0.976, 6.34, 9.033], [7.012, 6.582, 7.532], [10.203, 5.634, 9.737], [3.934, 6.487, 6.154], [2.86, 8.275, 9.548], [9.583, 1.3, 7.481], [5.411, 6.386, 5.459], [4.66, 1.943, 6.434], [0.157, 7.94, 5.212], [6.974, 6.236, 5.931], [0.759, 9.762, 14.128], [3.094, 2.026, 9.787], [10.022, 2.598, 10.407], [1.915, 0.639, 7.669], [9.534, 1.0, 5.877], [1.792, 3.168, 7.798], [2.84, 7.321, 5.294], [8.152, 7.243, 8.492], [7.395, 0.229, 8.096], [2.162, 9.77, 5.408], [4.149, 7.168, 7.595], [7.429, 4.682, 5.612], [3.195, 5.057, 6.379], [1.643, 8.293, 5.791], [4.372, 1.512, 11.981], [4.799, 6.623, 10.13], [9.048, 9.944, 5.61], [7.467, 2.858, 7.526], [9.892, 6.5, 11.091], [4.312, 3.98, 11.107], [5.864, 1.12, 11.41], [4.41, 3.12, 7.523], [1.981, 0.748, 6.024], [3.436, 2.602, 11.266], [0.622, 1.612, 9.767], [5.414, 8.997, 8.897], [2.139, 2.803, 12.199], [7.337, 3.072, 5.918], [9.196, 7.953, 7.464], [1.437, 8.235, 7.388], [0.124, 8.44, 13.479], [0.872, 4.86, 13.185], [5.143, 7.993, 13.804], [2.014, 1.145, 22.11], [0.261, 7.544, 22.534], [7.369, 9.352, 14.96], [2.017, 10.392, 20.526], [6.16, 0.713, 16.675], [5.515, 10.399, 20.522], [9.013, 1.146, 22.108], [5.514, 7.872, 20.723], [5.763, 9.94, 14.09], [5.514, 1.149, 22.106], [4.682, 6.249, 16.44], [7.223, 9.204, 18.723], [5.514, 2.622, 20.716], [2.115, 10.845, 15.147], [7.265, 8.986, 21.006], [7.265, 5.104, 22.479], [5.514, 6.398, 22.111], [0.266, 3.731, 21.008], [3.765, 5.103, 22.482], [9.936, 4.907, 16.294], [6.751, 3.278, 13.455], [8.77, 5.863, 15.022], [0.333, 1.275, 19.08], [5.411, 8.762, 16.992], [0.55, 9.186, 18.829], [9.157, 2.782, 17.415], [0.264, 5.101, 22.479], [9.015, 7.867, 20.713], [6.953, 6.623, 15.233], [7.267, 7.546, 22.533], [8.6, 6.812, 17.107], [7.265, 3.736, 21.005], [2.014, 7.864, 20.72], [5.895, 1.792, 14.437], [3.763, 8.984, 21.01], [9.142, 4.963, 18.29], [7.264, 10.354, 22.481], [0.263, 10.351, 22.476], [3.835, 1.144, 17.747], [2.014, 2.614, 20.718], [3.792, 6.5, 18.744], [3.702, 9.313, 18.89], [3.762, 7.544, 22.538], [3.648, 7.902, 17.362], [9.015, 2.618, 20.718], [0.348, 3.996, 18.88], [3.717, 3.949, 18.917], [1.989, 5.28, 18.412], [3.764, 3.735, 21.008], [1.982, 10.736, 18.433], [5.328, 3.619, 16.691], [0.498, 3.078, 16.399], [2.014, 6.395, 22.111], [5.514, 5.15, 20.524], [3.763, 2.294, 22.534], [3.765, 10.353, 22.483], [5.218, 4.981, 18.247], [7.263, 2.296, 22.531], [9.012, 10.395, 20.523], [3.968, 10.223, 14.925], [5.562, 10.434, 18.408], [9.015, 5.144, 20.522], [0.264, 2.293, 22.537], [0.158, 6.462, 18.603], [7.379, 8.434, 16.672], [2.144, 9.379, 16.747], [9.014, 6.397, 22.105], [7.194, 4.576, 18.696], [0.265, 8.981, 21.005], [2.016, 5.143, 20.526], [1.951, 6.814, 16.903], [4.767, 1.956, 16.13], [0.178, 7.983, 17.123], [1.093, 1.136, 16.734], [3.181, 6.007, 14.016], [3.148, 2.111, 15.188], [8.945, 0.897, 18.455], [5.606, 4.845, 13.533], [1.314, 7.495, 12.93], [5.03, 6.321, 14.551], [0.598, 2.528, 14.43], [9.177, 9.47, 16.943], [2.04, 4.097, 16.847], [7.092, 1.358, 18.972]]}, "run_times": ["melt and quench of 2 cells with the learned potential PET-MAD, 64 runs (158 atoms): 1,996 to 6,061 s each on 4 vCPUs (AMD EPYC, Intel Xeon).", "r²SCAN relaxation, 128 runs (158 atoms): 222 to 3,724 s each on 16 vCPUs (AMD EPYC, Intel Xeon).", "HSE06 single point, 4 runs (158 atoms): 370 to 707 s each on 16 vCPUs (AMD EPYC, Intel Xeon)."]}